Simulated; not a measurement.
{"formula": "RhPd2PtGa2", "space_group": "Pmc2_1", "property": "orbital make-up of the electronic states", "method": {"name": "r²SCAN, with Löwdin's projections of the states", "program": "our DFT code", "known_error": "In our tests on 61 crystals, our DFT code and VASP agreed within 0.05 eV on a centre and 1 point on a share nine times in ten, but another choice of orbitals often changes a share by 10 to 60% of itself, and typically moves a centre by 0.1 eV, or by 0.3 for an early metal's d and 0.7 for a metal's p."}, "notes": ["Our DFT code projects the states on free atoms' orbitals, made orthogonal by Löwdin's method, and our own script averages over energy, so counts and shares are approximate.", "A shell's centre is the mean energy of the middle 80% of its filled states, over all its element's atoms, and its marks are the means around their 10% and 90% points. Its count includes its share of the bonds, so a formally empty shell has one too.", "Energies are from the Fermi level, and states are counted down to −12 eV, or −17 for Ga 4s and Ga 4p. A shell may have gaps between its marks, so its centre is a mean and needn't be a level. Weight in a distant band can pull a mark far out, and the centre too.", "Densities of states are of both spins, and are converged to about 5%, except beside narrow peaks and in dips. Those at the Fermi level are averaged over about 0.1 eV, so beside a steep edge they take in its tail.", "The rest of the states lies in shells that aren't named, such as most elements' outer s, or in no orbital, as between the atoms. Most metals' empty p shells aren't projected on, so their neighbours' counts and shares take in part of that weight.", "These states are calculated without spin–orbit coupling, which would split Pt 5d."], "values": {"filled_shells": {"Rh 4d": {"electrons_per_atom": 8.4, "centre_eV": -2.18, "lower_mark_eV": -4.8, "upper_mark_eV": -0.5}, "Pd 4d": {"electrons_per_atom": 9.3, "centre_eV": -3.07, "lower_mark_eV": -5.1, "upper_mark_eV": -1.3}, "Pt 5d": {"electrons_per_atom": 9.0, "centre_eV": -3.48, "lower_mark_eV": -5.6, "upper_mark_eV": -1.2}, "Ga 4s": {"electrons_per_atom": 1.1, "centre_eV": -7.27, "lower_mark_eV": -9.2, "upper_mark_eV": -2.1}, "Ga 4p": {"electrons_per_atom": 2.1, "centre_eV": -4.06, "lower_mark_eV": -6.9, "upper_mark_eV": -1.1}}, "states_at_the_fermi_level_per_eV_per_atom": 0.38, "mean_states_per_eV_per_atom_in_ranges_from_the_fermi_level": {"−1.5 to 0 eV": 0.9, "−0.3 to 0 eV": 0.53, "0 to 0.3 eV": 0.33, "0 to 1.5 eV": 0.3}, "shares_at_the_fermi_level_percent": {"Rh 4d": 32, "Pd 4d": 24, "Ga 4p": 19, "Pt 5d": 12, "Ga 4s": 5, "the rest": 8}, "states_at_the_fermi_level_per_eV_per_atom_of_its_element": {"Rh 4d": 0.72, "Pd 4d": 0.27, "Pt 5d": 0.27, "Ga 4s": 0.06, "Ga 4p": 0.22}}, "structure": {"cell": {"a": 4.074, "b": 7.74, "c": 5.497}, "sites": [["Rh", "2a", 0, 0.0361, 0], ["Pd", "2a", 0, 0.3204, 0.3679], ["Pd", "2b", 0.5, 0.4607, 0.0701], ["Pt", "2b", 0.5, 0.1826, 0.6986], ["Ga", "2a", 0, 0.347, 0.8392], ["Ga", "2b", 0.5, 0.1418, 0.235]], "relaxed_in": "r²SCAN", "starting_structure": "a calculated one from the Alexandria database"}, "ground_state": {"method": "r²SCAN", "program": "our DFT code", "energy_above_hull_meV_per_atom": 3, "magnetic_order": "none"}, "notes_on_the_results": {"notes": ["Within 1.5 eV of the Fermi level the density of states, per eV and atom and averaged over about 0.1 eV, is highest (1.43) at −1.20 eV. Within 1.5 eV of the Fermi level it is lowest (0.19) at +1.10 eV."]}, "run_times": {"this_property": ["Our DFT code, r²SCAN single point with density of states (12 atoms, 315 k-points, 1,728-point k-mesh for the density of states): 70 s on 16 vCPUs (AMD EPYC)."]}}